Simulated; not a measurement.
{"formula": "Ba4Rh2AgZn", "space_group": "P-6m2", "property": "orbital make-up of the electronic states", "method": {"name": "r²SCAN+rVV10, with Löwdin's projections of the states", "program": "our DFT code", "known_error": "In our tests on 61 crystals, our DFT code and VASP agreed within 0.05 eV on a centre and 1 point on a share nine times in ten, but another choice of orbitals often changes a share by 10 to 60% of itself, and typically moves a centre by 0.1 eV, or by 0.3 for an early metal's d and 0.7 for a metal's p."}, "notes": ["Our DFT code projects the states on free atoms' orbitals, made orthogonal by Löwdin's method, and our own script averages over energy, so counts and shares are approximate.", "A shell's centre is the mean energy of the middle 80% of its filled states, over all its element's atoms, and its marks are the means around their 10% and 90% points. Its count includes its share of the bonds, so a formally empty shell has one too.", "In our tests against measurement (in arXiv:1505.05245 and arXiv:2007.11150), r²SCAN put the d states of Zn and Cd 1.6 to 3.2 eV too high.", "Energies are from the Fermi level, and states are counted down to −12 eV, or −17 for Ba 5p and Zn 3d. A shell may have gaps between its marks, so its centre is a mean and needn't be a level. Weight in a distant band can pull a mark far out, and the centre too.", "Densities of states are of both spins, and are converged to about 5%, except beside narrow peaks and in dips. Those at the Fermi level are averaged over about 0.1 eV, so beside a steep edge they take in its tail.", "The rest of the states lies in shells that aren't named, such as most elements' outer s, or in no orbital, as between the atoms. Most metals' empty p shells aren't projected on, so their neighbours' counts and shares take in part of that weight.", "The empty d shell of Ba is projected on for the shares, and not for the counts.", "The d shell of Ba is wide enough to take in part of the neighbours' states, so its weight at the Fermi level can be too high.", "These states are calculated without spin–orbit coupling, which would split Ba 5p."], "structure": {"cell": {"a": 4.527, "c": 16.816}, "sites": [["Ba", "2g", 0, 0, 0.3779], ["Ba", "2h", "1/3", "2/3", 0.1217], ["Rh", "1e", "2/3", "1/3", 0], ["Rh", "1f", "2/3", "1/3", 0.5], ["Ag", "1a", 0, 0, 0], ["Zn", "1d", "1/3", "2/3", 0.5]], "relaxed_in": "r²SCAN+rVV10", "starting_structure": "a calculated one from the Open Quantum Materials Database"}, "values": {"filled_shells": {"Ba 5p": {"electrons_per_atom": 6.0, "centre_eV": -14.12, "lower_mark_eV": -14.3, "upper_mark_eV": -13.9}, "Rh 4d": {"electrons_per_atom": 9.0, "centre_eV": -1.68, "lower_mark_eV": -2.9, "upper_mark_eV": -1.0}, "Ag 4d": {"electrons_per_atom": 9.8, "centre_eV": -5.12, "lower_mark_eV": -5.4, "upper_mark_eV": -4.2}, "Zn 3d": {"electrons_per_atom": 10.0, "centre_eV": -7.26, "lower_mark_eV": -7.3, "upper_mark_eV": -7.2}}, "states_at_the_fermi_level_per_eV_per_atom": 0.69, "mean_states_per_eV_per_atom_in_ranges_from_the_fermi_level": {"−1.5 to 0 eV": 0.84, "−0.3 to 0 eV": 0.66, "0 to 0.3 eV": 0.69, "0 to 1.5 eV": 0.94}, "shares_at_the_fermi_level_percent": {"Ba 5d": 45, "Rh 4d": 19, "Ag 4d": 1, "the rest": 35}, "states_at_the_fermi_level_per_eV_per_atom_of_its_element": {"Ba 5d": 0.63, "Rh 4d": 0.51, "Ag 4d": 0.062, "Zn 3d": 0.013}}, "ground_state": {"method": "r²SCAN+rVV10", "program": "our DFT code", "energy_above_hull_meV_per_atom": 52, "magnetic_order": "none"}, "notes_on_the_results": {"notes": ["Within 1.5 eV of the Fermi level the density of states, per eV and atom and averaged over about 0.1 eV, is highest (1.91) at the lower end of that range. Within 1.5 eV of the Fermi level it is lowest (0.40) at −0.50 eV."]}, "run_times": {"this_property": ["Our DFT code, r²SCAN+rVV10 single point with density of states, 2 runs (8 atoms, 243 k-points, 1,156-point k-mesh for the density of states): 31 to 39 s each on 16 vCPUs (AMD EPYC).", "Of these, the runs added for the analysis of the shells (methods run: r²SCAN+rVV10) used 8.3 vCPU-minutes.", "Of these, the runs added for the analysis of the Fermi level (methods run: r²SCAN+rVV10) used 10 vCPU-minutes.", "A calculation may also rest on runs that weren't added for it."]}}